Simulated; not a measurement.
{"formula": "La2Fe5Si4", "space_group": "Fmmm", "property": "magnetic moments under pressure", "method": {"name": "r²SCAN, from cells of slightly less and more volume with the shape and atoms relaxed, at 0 K", "program": "dft", "known_error": "In our tests of r²SCAN on three strongly magnetic metals, the net moment's fall with pressure was within 12% of the measured one in two of them, but three times too small in YFe₂, and in 29 crystals whose d ln m/d ln V was 1 or more, another meta-GGA found no magnetic order in half, and typically differed by a factor of two in the rest."}, "notes": ["The remaining notes are on the crystal's structure and ground state.", "r²SCAN puts the magnetic metals Cr, Fe and Co too low in energy beside many of their compounds, so one that has been made can seem unstable, most of all where that element is among its competing phases.", "r²SCAN can give a metal moments that are too large, or that the real one lacks, and can choose the wrong order."], "values": {"log_moment_slope_with_log_volume": 0.96, "hydrostatic_bulk_modulus_GPa": 101}, "structure": {"cell": {"a": 5.598, "b": 9.743, "c": 13.489}, "sites": [["La", "8i", 0, 0, 0.3632], ["Fe", "4a", 0, 0, 0], ["Fe", "8e", 0.25, 0.25, 0], ["Fe", "8f", 0.25, 0.25, 0.25], ["Si", "16m", 0, 0.1504, 0.1325]], "relaxed_in": "r²SCAN", "starting_structure": "a guess, made by putting other elements into a known structure and scaling its cell"}, "ground_state": {"method": "r²SCAN", "program": "dft", "energy_above_hull_meV_per_atom": 127, "magnetic_order": "ferrimagnetic"}, "notes_on_the_results": {"notes": ["With 2% less and more volume (steps of 0.02 in ln V), and the shape and atoms relaxed, in the same magnetic order, the pressure changes by +2.09 and −1.94 GPa, which is a bulk modulus of 101 GPa. Each 1% of volume changes a by 0.27%, b by 0.48% and c by 0.26%.", "The integral of the spin density's size, which is 1.28 μB per atom, changes by −1.99% when squeezed and by +1.87% when stretched, so d ln m/d ln V is 0.96. The net moment changes by −0.014 and +0.018 μB per formula unit."]}, "run_times": {"this_property": ["r²SCAN relaxation in a fixed cell, 6 runs (11 atoms, 500 k-points, spin-polarised): from 35 s to 62 s (both of those: 4 steps) on 16 vCPUs, summing to 5.0 min."]}}